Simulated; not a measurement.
{"formula": "YIn3S6", "space_group": "P2_1/m", "property": "point defect", "of": {"defect": "In on Y's site"}, "method": {"name": "r²SCAN supercell at one k-point, searched from several starting structures in PBEsol, corrected for its size, and set against HSE06's band edges", "program": "VASP 6.6.1, with our DFT code for the band edges and the permittivity, and pydefect 0.10.1 for the correction"}, "notes": ["Charges from +2 to −2 were calculated, in a supercell of 60 atoms whose images lie 10.8 Å apart. There, at one mean-value k-point, away from Γ, VASP relaxed 17 defect structures with PBEsol, and then, with r²SCAN, the best at each charge that the defect held. A relaxation stops, often at its first step in the second functional, once it is predicted to gain under 4 meV more in the first or 8 meV in the second, and that gain is counted. One that runs out of steps may have up to 50 meV left. The size correction (after Kumagai and Oba) uses a static permittivity of 17 to 22 by axis.", "The remaining notes are on the crystal's structure and ground state.", "The gap in r²SCAN is typically 20 to 30% too narrow, by our tests."], "caution": "Some of these results are doubtful; see the notes after them.", "values": {"host_band_gap_eV": 1.98, "stable_charges": [2, 0, -1, -2], "transition_levels": [{"charges": "+2/0", "above_valence_band_eV": 0.71, "below_conduction_band_eV": 1.26}, {"charges": "0/-1", "above_valence_band_eV": 1.47, "below_conduction_band_eV": 0.51}, {"charges": "-1/-2", "above_valence_band_eV": 1.65, "below_conduction_band_eV": 0.33}], "formation_energy_with_fermi_level_at_valence_band_top_eV": {"+2": -0.35, "0": 1.08, "-1": 2.55, "-2": 4.2}, "formation_energy_with_fermi_level_in_mid_gap_eV": 1.08, "growth_for_these_energies": {"favours_the_defect": "most", "chemical_potentials_from_elements_at_0_K_eV": {"In": -0.38, "Y": -4.48}, "in_equilibrium_with": ["the phases into which the crystal would decompose, in its place", "solid In₂S₃ from the Materials Project", "solid Y₂S₃ (structure by analogy)"]}, "unpaired_electrons": {"+2": 0, "0": 0, "-1": 1, "-2": 0}, "capture_of_a_carrier": {"charge_before": -1, "captures": "hole", "zero_phonon_line_eV": 1.47, "relaxation_energy_eV": 0.32, "mean_phonon_energy_meV": 28, "huang_rhys_factor": 11.5, "classical_barrier_to_nonradiative_capture_eV": 1.01, "emission_peak_if_radiative_eV": 1.14, "emission_width_at_300_K_eV": 0.32}}, "structure": {"cell": {"a": 10.85, "b": 3.852, "c": 11.221, "beta": 111.95}, "sites": [["Y", "2e", 0.2019, 0.25, 0.051], ["In", "2e", 0.334, 0.25, 0.4387], ["In", "2e", 0.5962, 0.25, 0.1692], ["In", "2e", 0.9824, 0.25, 0.7048], ["S", "2e", 0.1049, 0.25, 0.4515], ["S", "2e", 0.2396, 0.25, 0.7976], ["S", "2e", 0.5616, 0.25, 0.3961], ["S", "2e", 0.5895, 0.25, 0.9283], ["S", "2e", 0.7606, 0.25, 0.7449], ["S", "2e", 0.9631, 0.25, 0.101]], "relaxed_in": "r²SCAN", "starting_structure": "a calculated one from the Alexandria database"}, "ground_state": {"method": "r²SCAN", "program": "our DFT code", "energy_above_hull_meV_per_atom": 34, "magnetic_order": "none"}, "notes_on_the_results": {"notes": ["Aligned by the mean electrostatic potential, HSE06's valence-band top lies 0.37 eV below r²SCAN's, and its conduction-band bottom 0.04 eV above r²SCAN's, whose gap is 1.57 eV with the supercell's settings. Unless it is said below, a deep level stays put while those edges move, so its depth changes by that edge's shift.", "The level (+2/0) takes more than one electron at once (negative U), and there the charge +1 lies 0.49 eV higher with its hole self-trapped (and its self-interaction taken out).", "At a charge of 0, it has 8 S at 2.59 to 3.15 Å, where Y had 8 S at 2.75 to 3.02 Å. At a charge of −1, with one unpaired electron and 43% of the atoms' spin on one In, it has 8 S at 2.69 to 3.22 Å, where Y had 8 S at 2.75 to 3.02 Å. At a charge of +2, it has 6 S at 2.50 to 2.80 Å, where Y had 8 S at 2.75 to 3.02 Å (of which 2 S are now 3.37 to 3.72 Å away), and lies 0.7 Å off the site, and one S atom has moved 0.9 Å towards the defect's site, and two S have formed a bond of 2.10 Å. At a charge of −2, it has 8 S at 2.85 to 3.42 Å, where Y had 8 S at 2.75 to 3.02 Å.", "These energies put the crystal 34 meV per atom above its competing phases of other formulas, so it is taken as level with them, which narrows the chemical potentials' range or fixes them.", "At a charge of −1 the defect can capture a hole from the valence-band top, which frees 1.47 eV. The atoms then move, by 2.0 amu^½ Å in mass-weighted distance, and give 0.32 eV to phonons, so the emission peaks at 1.14 eV. Of that relaxation, 0.12 eV is the correction for the cell's size, mostly for the ions' polarisation beyond it. The motion and its forces are only those within the cell. By the forces that set off that motion, the phonons' mean energy is 28 meV, and so the Huang–Rhys factor is 12. That makes the band 0.22 eV wide at half its height in the cold, and 0.32 eV at 300 K. The two states' parabolas cross 1.0 eV up, which is the classical barrier to capture without light. Any error in HSE06's gap passes into these energies. Stiff modes rule the phonons' mean energy, so the Huang–Rhys factor is a lower bound. In our tests in GaN, this method's emission peaks were 0.15 to 0.9 eV too low.", "With the Fermi level at the valence-band top, the formation energy is 0.86 eV at a charge of +1. By these runs that charge is never stable.", "With the Fermi level less than 0.17 eV above the valence-band top its energy is below zero, so it would form until it had pushed the Fermi level back.", "The charge −1 is stable by only 0.09 eV, which is within this method's error, so it may not be stable at all. An electron that might trap itself beside it wasn't sought. This In has no valence electron left to give once the defect's charge is 0, so at +2 the further holes are on the host's atoms. Only the nearest neighbours are listed, so longer bonds may be left out."], "on_the_method": {"known_error": "This sort of defect wasn't checked systematically, but donors' levels deeper than 0.1 eV were 0.4 eV from measured ones on average, and anion vacancies' 0.6 eV; formation energies were 0.5 eV off for Schottky and Frenkel pairs, nearly all in halides, and a like calculation of neutral oxygen vacancies was 0.8 eV off."}}, "run_times": {"this_property": ["Our DFT code, r²SCAN single point (20 atoms, 24 k-points): 14 s on 4 vCPUs (Intel Xeon 6975P-C).", "Our DFT code, HSE06 single point with band energies (20 atoms, 30 k-points, bands at 3 k-points): 3.9 min on 16 vCPUs (AMD EPYC).", "Our DFT code, r²SCAN single point with band energies (20 atoms, 48 k-points, bands at 4 k-points): 21 s on 4 vCPUs (Intel Xeon).", "Our DFT code, r²SCAN DFPT Γ-point phonons, permittivity and Born charges with their ground state (20 atoms, 40 k-points, further k-points of its own for the field's response): 5.2 min on 4 vCPUs (AMD EPYC).", "pydefect, finite-size charge corrections, 23 runs: 2 to 3 s each on 4 vCPUs (Intel Xeon), summing to 49 s.", "Its runs, timed or not, include those on the perfect crystal, and any on an element, but not those behind its hull of competing phases."]}}